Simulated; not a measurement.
{"title": "Solution and diffusion of O in amorphous Pd₈₀Si₂₀", "host": "amorphous Pd₈₀Si₂₀", "guest": "O", "method": "Plane-wave PAW DFT in VASP 6.6.1, as means over periodic cells of 100 to 120 atoms that learned potentials quenched. The learned potential PET-MAD-S 1.6 mapped the guest's sites and hops. r²SCAN chose among them, and relaxed the lowest site and the highest saddle. PBEsol and RPBE are single points on those structures, scaled to their own volumes of the host, and may themselves prefer others. The searches, relaxations and vibrations used 400 eV, the k-point (¼, ¼, ¼), Gaussian smearing of 0.15 eV and, for most elements, cheaper PAW files. The final single points used 500 eV, a shifted 2×2×2 mesh and smearing of 0.1 eV, extrapolated to none, with the files O_GW_new, Si, Pd. Atoms were moved without spin. r²SCAN's final run was repeated from starting moments for the glass alone, and for another structure if that or a rough test of its own gained over 0.01 eV. The lower counts, and the other methods have no spin. r²SCAN favours moments, so a few μB in a cell needn't mean that the real glass is magnetic. The potential's own forces on the glass alone were subtracted from it, and we added weak springs against the glass's rearrangements, which it puts too low. Sites and tops were ranked by DFT's single points, less the potential's estimate of their further relaxation, and it also chose the steps of DFT's relaxations. The highest saddle was converged on DFT's forces, has a negative curvature along its mode, and was relaxed to both sides. The energies of the other sites and tops are r²SCAN's single points at structures that the potential relaxed, and so are too high, and can lie over the converged saddle. The chain's neighbours and jumps are all the potential's, and its sample of places is spread evenly over the potential's ranking.", "lab_check": "This sort of case hasn't been checked against measurements. For H in metallic glasses, the same calculation mostly gave barriers that were too high, by 30 to 80%, and too low a D.", "known_errors": "Six cells with H, O or F were repeated in r²SCAN in four ways: on a 3×3×3 mesh, at 600 eV with more exact PAW files, relaxed on the final settings, and in a second program (our DFT code). The activation energy of diffusion moved by at most 0.08 eV or 6%, and the solution energy by at most 0.03 eV or 14% for H, and 0.11 eV or 3% for O and F. The search can err by more. A harder map, from another seed, changed neither energy in three cells with H. In six with O or F it left the solution energy alone, and changed the activation energy by −7 to +3%, or once by −13% through a fall of the glass's own. In three with Cl it moved the solution energy by −0.9 to +0.2 eV (up to 70%), and the activation energy by −8 to +39%. Relaxing four more sites in DFT gave a lower total energy in 2 of 12 cells with O or F, by 8 and 24% of the activation energy, perhaps through falls of the glass's own. No other guest had these tests. They came before a further search, with the guest in each host atom's place, which a cell names if it had it. Between the cells of one glass, the activation energy of diffusion has a standard deviation of about 15%. The solution energy's is 0.06 eV for H in alloys and 0.2 eV in nitrides and carbides (of a typical 0.4 eV), 0.2 to 0.3 eV for N, O and F (about 10%), 0.3 to 0.4 eV for B, C and Cl (35 to 50%), and 0.2, 0.45 and 0.7 eV for He, S and Ar (about 20%). Br's is 0.7 eV, as large as its typical value. A smaller difference between two hosts may be chance.", "the_host": {"cells": "3 periodic cells with no surface, chosen from four or five for a low energy and no strong Bragg peak, though so small a cell can be partly ordered or demixed. Learned potentials quenched them from the melt (NEP89, under 1 GPa, at about 2 and 8 K/ps). The learned PET-MAD-S 1.6 annealed each briefly and kept whichever of 490 or more local disturbances, swaps of unlike atoms among them, lowered it, and r²SCAN relaxed it to about zero stress, in our DFT code, which also gave its density and modulus. Such a glass can still settle further, and a deposited film can be more porous, less pure or crystalline.", "atoms_in_a_cell": {"Pd": 80, "Si": 20}, "density_g_cm3": 10.2, "rough_bulk_modulus_GPa": 170.0}, "definitions": "The guest is one added, neutral atom in a cell of fixed size. No atom is taken out, so a slow reaction with the film could end lower. Its solution energy is that of the lowest site found, over the glass and one atom's share of triplet O₂ gas, in the same method. The activation energy of permeation is that of the highest saddle on the lowest chain of hops found that repeats without end, in whichever direction is easiest, from the same zero, and can be negative. That of diffusion is the difference of the two. Both are for a dilute guest that has found the lowest site, with no pores, surfaces or other guests, and none of the three includes vibrations. A chain restores the glass once in each period, so any easier way that leaves it changed, as by trading places with its atoms, is missed. Sites at which the potential shows that the glass has had a fall of its own aren't used. Where DFT still finds that the glass's moves at the site or the saddle lower it without the guest, that energy counts from the lower glass. The guest's own damage can hide such a fall, and none is taken out of the total energies of the chain and the other places. Vibrations are the guest's own, harmonic, with the host held, and at the saddle the two highest count. All three can be real there, since the unstable mode also moves the host. A zero-point term is to be added to its energy. D can be off by several orders of magnitude, and by most when cold. It's the chain's mean squared jump times the quantum harmonic rate from the lowest site over the highest saddle, with no tunnelling, no other sites filled and no other saddles. Its mean over the cells is geometric. A partial volume comes from the rise in pressure and the host's rough bulk modulus, and so does the estimated change at a relaxed volume, which isn't included in any value. Neighbours are at most 15% farther than the nearest atom, or 28% once each distance is divided by the sum of the two covalent radii. atoms_near gives the x, y and z from the guest, in Å, of the atoms within 3.4 Å. Charges are Bader's.", "means_over_the_cells": {"solution_energy_eV": {"r²SCAN": -0.82, "PBEsol": -0.66, "RPBE": -0.39}, "activation_energy_of_permeation_eV": {"r²SCAN": 0.62, "PBEsol": 0.56, "RPBE": 0.92}, "activation_energy_of_diffusion_eV": {"r²SCAN": 1.44, "PBEsol": 1.23, "RPBE": 1.31}, "zero-point_terms_eV": {"r²SCAN": {"solution_energy": 0.02, "activation_energy_of_permeation": 0.0, "activation_energy_of_diffusion": -0.02}}, "log10_of_D_in_m²_per_s": {"25 °C": {"r²SCAN": -31.1, "PBEsol": -27.5, "RPBE": -28.9, "spread": 3.6}, "100 °C": {"r²SCAN": -26.2, "PBEsol": -23.4, "RPBE": -24.5, "spread": 2.9}, "400 °C": {"r²SCAN": -17.6, "PBEsol": -16.0, "RPBE": -16.6, "spread": 1.6}}, "log10_of_the_ideal_gas's_pressure_in_bar_that_half_fills_the_lowest_site": {"25 °C": {"r²SCAN": -18.6, "PBEsol": -13.4, "RPBE": -4.1, "spread": 14.6}, "100 °C": {"r²SCAN": -13.1, "PBEsol": -8.9, "RPBE": -1.5, "spread": 11.6}, "400 °C": {"r²SCAN": -3.4, "PBEsol": -1.1, "RPBE": 3.0, "spread": 6.4}}}, "methods_agree_on_the_sign_of": {"solution_energy": true, "activation_energy_of_permeation": true}, "methods'_spread_as_a_%_of_the_activation_energy_of_diffusion": 15, "by_cell": {"cell 1": {"search": "On the potential, 220 starts, 100 shakes of the lower sites and 722 rough paths gave sites at 131 places over 1 Å apart, and 83 saddles. No saddles were found to join 18 of the paths that were refined, which count by their highest points. In its further search for the lowest site, 500 starts had the guest in a host atom's place, and that atom in a hole beside it.", "solution_energy_eV": {"r²SCAN": -0.73, "PBEsol": -0.62, "RPBE": -0.28}, "activation_energy_of_permeation_eV": {"r²SCAN": 0.71, "PBEsol": 0.66, "RPBE": 1.03}, "activation_energy_of_diffusion_eV": {"r²SCAN": 1.43, "PBEsol": 1.28, "RPBE": 1.31}, "r²SCAN": {"lowest_site": {"neighbours_Å": "Si 1.66, Pd 2.29, Pd 2.38, Pd 2.39", "charge_e": -1.3, "cell's_moment_μB": {"with_the_guest": 0.0, "glass_alone": 0.0}, "wavenumbers_per_cm": "173, 236, 612", "partial_volume_Å³": 6.4, "estimated_change_at_a_relaxed_volume_eV": -0.04, "host's_largest_move_Å": "Pd 0.72", "without_the_guest": "the glass relaxes back", "atoms_near": "Si -1.58 -0.18 0.47; Pd 1.15 0.91 1.77; Pd 0.49 -2.28 0.48; Pd 1.11 1.95 -0.82; Pd 0.73 -1.07 -2.27; Pd 2.71 -0.65 -0.41; Pd -1.53 0.48 -2.33; Pd -1.71 2.26 0.05; Pd -2.00 -1.97 -1.14; Pd -1.23 -1.46 2.43; Si 1.21 -1.28 2.59"}, "highest_saddle": {"neighbours_Å": "Pd 2.13, Pd 2.15, Pd 2.24, Pd 2.24, Pd 2.61, Pd 2.64", "charge_e": -0.93, "cell's_moment_μB": {"with_the_guest": 0.0, "glass_alone": 0.0}, "wavenumbers_per_cm": "102i, 323, 362", "partial_volume_Å³": 8.6, "estimated_change_at_a_relaxed_volume_eV": -0.06, "host's_largest_move_Å": "Pd 0.71", "without_the_guest": "the glass relaxes back", "atoms_near": "Pd 1.80 -1.12 -0.23; Pd -0.89 0.18 -1.94; Pd -1.49 1.64 0.35; Pd -1.33 -1.03 1.49; Si -1.24 -2.10 -0.68; Pd 1.67 1.41 -1.43; Pd 1.07 2.14 1.12; Si -0.68 1.43 2.70; Pd 1.41 0.23 3.06"}, "total_energies_over_the_lowest_site's_on_the_searches'_settings_eV": {"an_even_sample_of_the_places": [["3 Pd, 1 Si", 0.4], ["2 Pd, 2 Si", 0.46], ["2 Pd, 2 Si", 0.22], ["3 Pd, 1 Si", 0.87], ["3 Pd, 1 Si", 0.93], ["5 Pd", 1.02], ["4 Pd, 1 Si", 1.3], ["5 Pd", 1.54], ["4 Pd", 1.6], ["5 Pd", 1.83]], "one_period_of_the_chain": [{"from": "3 Pd, 1 Si", "site_eV": 0.54, "jump_Å": 2.1, "through": "6 Pd, 1 Si", "converged_saddle_eV": 1.5}, {"from": "5 Pd", "site_eV": 1.26, "jump_Å": 1.4, "through": "3 Pd", "top_eV": 1.51}, {"from": "4 Pd", "site_eV": 1.46, "jump_Å": 0.9, "through": "5 Pd", "top_eV": 1.53}, {"from": "5 Pd", "site_eV": 1.43, "jump_Å": 2.1, "through": "5 Pd", "top_eV": 1.58}, {"from": "5 Pd", "site_eV": 1.21, "jump_Å": 1.9, "through": "5 Pd", "top_eV": 1.58}, {"from": "4 Pd, 1 Si", "site_eV": 0.33, "jump_Å": 0.7, "through": "3 Pd, 1 Si", "top_eV": 0.34}, {"from": "3 Pd, 1 Si", "site_eV": 0.31, "jump_Å": 0.1, "saddle": "none on the potential"}, {"from": "3 Pd, 1 Si", "site_eV": 0.29, "jump_Å": 2.5, "through": "4 Pd, 2 Si", "top_eV": 1.3}, {"from": "3 Pd, 1 Si", "site_eV": 0.56, "jump_Å": 2.3, "through": "2 Pd, 1 Si", "top_eV": 0.94}, {"from": "3 Pd, 1 Si", "site_eV": 0.58, "jump_Å": 2.2, "through": "4 Pd, 1 Si", "rough_path's_top_eV": 1.22}, {"from": "4 Pd, 2 Si", "site_eV": 1.07, "jump_Å": 0.8, "through": "4 Pd, 2 Si", "top_eV": 1.11}, {"from": "3 Pd, 2 Si", "site_eV": 0.96, "jump_Å": 1.4, "through": "3 Pd, 1 Si", "top_eV": 1.16}, {"from": "4 Pd, 1 Si", "site_eV": 1.28, "jump_Å": 0.1, "through": "4 Pd, 1 Si", "top_eV": 1.39}, {"from": "4 Pd, 1 Si", "site_eV": 1.45, "jump_Å": 1.2, "through": "3 Pd, 1 Si", "top_eV": 1.18}, {"from": "3 Pd, 1 Si", "site_eV": 0.91, "jump_Å": 1.5, "through": "3 Pd, 1 Si", "top_eV": 1.29}, {"from": "3 Pd, 1 Si", "site_eV": 1.26, "jump_Å": 1.8, "through": "3 Pd, 1 Si", "rough_path's_top_eV": 1.45}, {"from": "2 Pd, 2 Si", "site_eV": 0.46, "jump_Å": 1.3, "through": "3 Pd, 1 Si", "top_eV": 0.82}, {"from": "2 Pd, 1 Si", "site_eV": 0.34, "jump_Å": 1.4, "through": "4 Pd, 1 Si", "top_eV": 0.41}, {"from": "3 Pd, 1 Si", "site_eV": 0.25, "jump_Å": 0.8, "through": "2 Pd, 2 Si", "top_eV": 0.7}, {"from": "2 Pd, 2 Si", "site_eV": 0.68, "jump_Å": 1.4, "through": "3 Pd, 2 Si", "top_eV": 1.07}, {"from": "3 Pd, 1 Si", "site_eV": 0.71, "jump_Å": 1.1, "through": "3 Pd, 1 Si", "top_eV": 0.79}, {"from": "3 Pd, 1 Si", "site_eV": 0.69, "jump_Å": 1.0, "through": "3 Pd, 1 Si", "top_eV": 1.02}, {"from": "3 Pd, 1 Si", "site_eV": 1.02, "jump_Å": 1.2, "through": "4 Pd, 1 Si", "top_eV": 1.04}]}}}, "cell 2": {"search": "On the potential, 220 starts, 100 shakes of the lower sites and 475 rough paths gave sites at 138 places over 1 Å apart, and 71 saddles. No saddles were found to join 11 of the paths that were refined, which count by their highest points. In its further search for the lowest site, 500 starts had the guest in a host atom's place, and that atom in a hole beside it.", "solution_energy_eV": {"r²SCAN": -0.91, "PBEsol": -0.71, "RPBE": -0.49}, "activation_energy_of_permeation_eV": {"r²SCAN": 0.4, "PBEsol": 0.33, "RPBE": 0.7}, "activation_energy_of_diffusion_eV": {"r²SCAN": 1.31, "PBEsol": 1.04, "RPBE": 1.2}, "r²SCAN": {"lowest_site": {"neighbours_Å": "Si 1.66, Pd 2.23, Pd 2.27, Pd 2.44", "charge_e": -1.3, "cell's_moment_μB": {"with_the_guest": 0.0, "glass_alone": 0.0}, "wavenumbers_per_cm": "219, 253, 632", "partial_volume_Å³": 8.1, "estimated_change_at_a_relaxed_volume_eV": -0.05, "host's_largest_move_Å": "Pd 0.37", "without_the_guest": "the glass relaxes back", "atoms_near": "Si -0.91 1.07 -0.87; Pd -1.05 -1.82 -0.74; Pd -0.20 -0.86 2.10; Pd 1.71 -1.02 -1.41; Pd 1.76 1.04 1.43; Pd 1.50 1.83 -1.26; Pd -1.42 1.56 1.82; Pd -0.24 0.47 -3.04; Pd -0.51 3.25 -0.17; Pd 2.44 -1.76 1.42; Pd -2.76 -0.06 -1.98"}, "highest_saddle": {"neighbours_Å": "Si 1.73, Si 1.96, Pd 2.24, Pd 2.26, Pd 2.32", "charge_e": -1.41, "cell's_moment_μB": {"with_the_guest": 0.0, "glass_alone": 0.0}, "wavenumbers_per_cm": "203, 271, 469", "partial_volume_Å³": 8.1, "estimated_change_at_a_relaxed_volume_eV": -0.05, "host's_largest_move_Å": "Pd 0.57", "without_the_guest": "the glass relaxes back", "atoms_near": "Si 0.48 0.24 -1.65; Si -1.62 0.89 0.67; Pd 0.70 2.09 0.38; Pd 1.69 -1.14 0.99; Pd -1.80 -1.25 -0.78; Pd -1.23 -1.09 2.13; Pd -1.80 1.36 -1.77; Pd 2.82 0.67 -0.71; Pd 1.19 -2.16 -1.94; Pd 0.44 0.89 3.08; Pd -0.54 -3.25 0.46"}, "total_energies_over_the_lowest_site's_on_the_searches'_settings_eV": {"an_even_sample_of_the_places": [["3 Pd, 1 Si", 0.41], ["2 Pd, 2 Si", 0.39], ["3 Pd, 1 Si", 0.47], ["3 Pd, 1 Si", 0.74], ["3 Pd, 1 Si", 0.81], ["4 Pd, 1 Si", 0.91], ["6 Pd", 1.17], ["6 Pd", 1.48], ["6 Pd", 1.66], ["5 Pd", 1.99]], "one_period_of_the_chain": [{"from": "4 Pd, 2 Si", "site_eV": 1.28, "jump_Å": 1.6, "through": "4 Pd, 2 Si", "converged_saddle_eV": 1.2}, {"from": "3 Pd, 1 Si", "site_eV": 0.67, "jump_Å": 0.9, "through": "3 Pd, 1 Si", "top_eV": 0.79}, {"from": "2 Pd, 1 Si", "site_eV": 0.79, "jump_Å": 0.6, "saddle": "none on the potential"}, {"from": "3 Pd, 1 Si", "site_eV": 0.63, "jump_Å": 1.0, "through": "3 Pd, 1 Si", "top_eV": 0.93}, {"from": "3 Pd, 2 Si", "site_eV": 0.74, "jump_Å": 0.8, "through": "3 Pd, 2 Si", "rough_path's_top_eV": 0.83}, {"from": "4 Pd, 1 Si", "site_eV": 0.31, "jump_Å": 2.6, "through": "5 Pd, 2 Si", "rough_path's_top_eV": 1.15}, {"from": "3 Pd, 1 Si", "site_eV": 0.44, "jump_Å": 1.4, "through": "3 Pd, 1 Si", "top_eV": 0.91}, {"from": "3 Pd, 1 Si", "site_eV": 0.84, "jump_Å": 0.4, "through": "3 Pd, 1 Si", "top_eV": 0.91}, {"from": "3 Pd, 1 Si", "site_eV": 0.86, "jump_Å": 1.0, "through": "2 Pd, 1 Si", "top_eV": 0.84}, {"from": "4 Pd, 1 Si", "site_eV": 0.75, "jump_Å": 2.1, "through": "2 Pd, 1 Si", "top_eV": 1.02}, {"from": "2 Pd, 2 Si", "site_eV": 0.62, "jump_Å": 1.1, "through": "4 Pd, 1 Si", "top_eV": 0.81}, {"from": "3 Pd, 1 Si", "site_eV": 0.63, "jump_Å": 1.4, "through": "2 Pd, 1 Si", "top_eV": 0.89}, {"from": "3 Pd, 1 Si", "site_eV": 0.69, "jump_Å": 0.4, "through": "3 Pd, 1 Si", "top_eV": 1.0}, {"from": "3 Pd, 1 Si", "site_eV": 0.94, "jump_Å": 0.8, "through": "3 Pd, 1 Si", "top_eV": 0.93}, {"from": "2 Pd, 2 Si", "site_eV": 0.49, "jump_Å": 0.9, "through": "2 Pd, 2 Si", "top_eV": 0.56}, {"from": "2 Pd, 1 Si", "site_eV": 0.41, "jump_Å": 0.8, "through": "2 Pd, 1 Si", "top_eV": 0.45}, {"from": "2 Pd, 1 Si", "site_eV": 0.32, "jump_Å": 0.6, "through": "3 Pd, 1 Si", "top_eV": 0.39}, {"from": "3 Pd, 1 Si", "site_eV": 0.15, "jump_Å": 1.2, "through": "2 Pd, 1 Si", "top_eV": 0.56}, {"from": "3 Pd, 1 Si", "site_eV": 0.45, "jump_Å": 1.2, "through": "2 Pd, 1 Si", "top_eV": 0.57}, {"from": "3 Pd, 1 Si", "site_eV": 0.52, "jump_Å": 1.2, "through": "3 Pd, 1 Si", "top_eV": 0.62}, {"from": "3 Pd, 1 Si", "site_eV": 0.58, "jump_Å": 0.0, "saddle": "none on the potential"}, {"from": "3 Pd, 1 Si", "site_eV": 0.58, "jump_Å": 1.4, "through": "4 Pd, 2 Si", "converged_saddle_eV": 1.2}]}}}, "cell 3": {"search": "On the potential, 220 starts, 100 shakes of the lower sites and 448 rough paths gave sites at 142 places over 1 Å apart, and 99 saddles. No saddles were found to join 9 of the paths that were refined, which count by their highest points. In its further search for the lowest site, 500 starts had the guest in a host atom's place, and that atom in a hole beside it.", "solution_energy_eV": {"r²SCAN": -0.82, "PBEsol": -0.66, "RPBE": -0.4}, "activation_energy_of_permeation_eV": {"r²SCAN": 0.76, "PBEsol": 0.71, "RPBE": 1.04}, "activation_energy_of_diffusion_eV": {"r²SCAN": 1.58, "PBEsol": 1.37, "RPBE": 1.43}, "r²SCAN": {"lowest_site": {"neighbours_Å": "Si 1.65, Pd 2.22, Pd 2.23, Pd 2.33", "charge_e": -1.3, "cell's_moment_μB": {"with_the_guest": 0.0, "glass_alone": 0.0}, "wavenumbers_per_cm": "250, 297, 647", "partial_volume_Å³": 8.7, "estimated_change_at_a_relaxed_volume_eV": -0.07, "host's_largest_move_Å": "Pd 0.39", "without_the_guest": "the glass relaxes back", "atoms_near": "Si 0.14 -0.55 -1.55; Pd -1.71 -1.24 0.70; Pd -0.74 2.07 -0.33; Pd 2.30 0.33 -0.16; Pd 0.61 -0.75 2.36; Pd 0.76 1.44 -2.63; Pd -2.20 1.22 1.87; Pd 1.51 2.28 1.70; Pd -1.87 0.46 -2.58; Si -0.21 1.44 3.03; Pd -1.46 -2.19 -2.09"}, "highest_saddle": {"neighbours_Å": "Pd 2.04, Pd 2.04, Pd 2.08, Pd 2.25", "charge_e": -0.85, "cell's_moment_μB": {"with_the_guest": 0.0, "glass_alone": 0.0}, "wavenumbers_per_cm": "204, 361, 434", "partial_volume_Å³": 11.4, "estimated_change_at_a_relaxed_volume_eV": -0.1, "host's_largest_move_Å": "Pd 0.79", "without_the_guest": "the glass relaxes back", "atoms_near": "Pd 0.47 0.08 1.98; Pd -1.87 0.80 -0.17; Pd 0.09 -1.92 -0.79; Pd 1.94 1.14 -0.11; Si 1.54 -0.32 -1.94; Pd -1.80 -1.79 1.30; Pd 0.00 3.20 -0.20; Pd 2.50 -1.90 0.73; Pd 0.70 1.98 -2.48; Pd -0.35 -0.49 -3.30"}, "total_energies_over_the_lowest_site's_on_the_searches'_settings_eV": {"an_even_sample_of_the_places": [["4 Pd, 1 Si", 0.31], ["3 Pd, 1 Si", 0.54], ["3 Pd, 1 Si", 0.67], ["3 Pd, 1 Si", 0.63], ["3 Pd, 1 Si", 0.82], ["5 Pd", 1.06], ["6 Pd", 1.11], ["6 Pd", 1.51], ["6 Pd", 1.48], ["5 Pd", 1.91]], "one_period_of_the_chain": [{"from": "3 Pd, 1 Si", "site_eV": 0.85, "jump_Å": 1.6, "through": "5 Pd", "converged_saddle_eV": 1.46}, {"from": "4 Pd", "site_eV": 1.27, "jump_Å": 1.8, "through": "4 Pd", "top_eV": 1.45}, {"from": "6 Pd", "site_eV": 0.84, "jump_Å": 0.9, "through": "5 Pd", "top_eV": 0.96}, {"from": "5 Pd", "site_eV": 0.93, "jump_Å": 0.7, "through": "5 Pd", "top_eV": 0.95}, {"from": "5 Pd", "site_eV": 0.8, "jump_Å": 2.3, "through": "5 Pd", "top_eV": 1.24}, {"from": "6 Pd", "site_eV": 1.02, "jump_Å": 1.6, "through": "6 Pd", "top_eV": 1.35}, {"from": "4 Pd", "site_eV": 1.3, "jump_Å": 1.1, "through": "4 Pd", "top_eV": 1.41}, {"from": "5 Pd", "site_eV": 1.37, "jump_Å": 1.5, "through": "6 Pd", "top_eV": 1.44}, {"from": "3 Pd, 1 Si", "site_eV": 0.17, "jump_Å": 1.4, "through": "2 Pd, 1 Si", "top_eV": 0.52}, {"from": "3 Pd, 1 Si", "site_eV": 0.44, "jump_Å": 0.6, "through": "3 Pd, 2 Si", "top_eV": 0.57}, {"from": "3 Pd, 2 Si", "site_eV": 0.51, "jump_Å": 1.2, "through": "3 Pd, 1 Si", "top_eV": 0.85}, {"from": "3 Pd, 1 Si", "site_eV": 0.66, "jump_Å": 1.3, "through": "2 Pd, 1 Si", "top_eV": 0.67}, {"from": "4 Pd, 1 Si", "site_eV": 0.17, "jump_Å": 1.1, "through": "2 Pd, 1 Si", "top_eV": 0.28}, {"from": "4 Pd, 1 Si", "site_eV": 0.18, "jump_Å": 1.3, "through": "2 Pd, 1 Si", "top_eV": 0.41}, {"from": "3 Pd, 1 Si", "site_eV": 0.41, "jump_Å": 2.1, "through": "6 Pd, 2 Si", "rough_path's_top_eV": 0.87}, {"from": "3 Pd, 1 Si", "site_eV": 0.15, "jump_Å": 0.9, "through": "2 Pd, 1 Si", "top_eV": 0.22}, {"from": "4 Pd, 1 Si", "site_eV": 0.31, "jump_Å": 1.7, "through": "3 Pd, 1 Si", "rough_path's_top_eV": 1.16}, {"from": "3 Pd, 1 Si", "site_eV": 1.12, "jump_Å": 1.4, "through": "3 Pd, 1 Si", "top_eV": 1.27}, {"from": "4 Pd, 2 Si", "site_eV": 1.06, "jump_Å": 1.3, "through": "3 Pd, 2 Si", "top_eV": 1.18}, {"from": "4 Pd, 1 Si", "site_eV": 0.81, "jump_Å": 1.2, "through": "3 Pd, 1 Si", "top_eV": 0.81}, {"from": "5 Pd, 1 Si", "site_eV": 0.69, "jump_Å": 0.5, "through": "4 Pd, 1 Si", "top_eV": 0.89}, {"from": "4 Pd, 1 Si", "site_eV": 0.91, "jump_Å": 1.2, "through": "6 Pd, 1 Si", "rough_path's_top_eV": 1.04}, {"from": "5 Pd", "site_eV": 0.92, "jump_Å": 2.1, "through": "6 Pd, 1 Si", "top_eV": 1.35}, {"from": "4 Pd, 1 Si", "site_eV": 0.86, "jump_Å": 1.7, "through": "3 Pd, 1 Si", "top_eV": 1.15}, {"from": "3 Pd, 1 Si", "site_eV": 0.93, "jump_Å": 0.8, "through": "2 Pd, 1 Si", "top_eV": 0.92}]}}}}, "run_times": ["r²SCAN relaxation of the glass alone, in VASP, 3 runs (100 atoms): 320 to 612 s each on 16 vCPUs (Intel Xeon).", "a map of the guest's sites and hops on the learned potential PET-MAD-S 1.6, 3 runs (101 atoms): 2,544 to 5,472 s each on 32 vCPUs (AMD EPYC).", "r²SCAN single points, relaxations and vibrations at the guest's sites, in VASP, 6 runs (101 atoms): 2,628 to 3,439 s each on 32 vCPUs (AMD EPYC, Intel Xeon).", "final r²SCAN single point without spin, in VASP, 9 runs (100 to 101 atoms): 530 to 1,084 s each on 32 vCPUs (AMD EPYC, Intel Xeon).", "final r²SCAN single point with spin, in VASP, 3 runs (100 atoms): 1,139 to 2,245 s each on 32 vCPUs (AMD EPYC, Intel Xeon).", "r²SCAN single points with and without spin, in VASP, 6 runs (101 atoms): 606 to 1,094 s each on 16 vCPUs (AMD EPYC, Intel Xeon).", "final PBEsol single point without spin, in VASP, 9 runs (100 to 101 atoms): 227 to 340 s each on 32 vCPUs (AMD EPYC, Intel Xeon).", "final RPBE single point without spin, in VASP, 9 runs (100 to 101 atoms): 271 to 405 s each on 32 vCPUs (AMD EPYC, Intel Xeon).", "r²SCAN relaxation of the glass with its guest taken out, in VASP, 6 runs (100 atoms): 764 to 1,844 s each on 16 vCPUs (AMD EPYC).", "r²SCAN single points, saddles and vibrations along the guest's chains of hops, in VASP, 3 runs (101 atoms): 9,812 to 19,606 s each on 32 vCPUs (AMD EPYC, Intel Xeon).", "the guest in the host's atoms' places, on the learned potential PET-MAD-S 1.6, 3 runs (101 atoms): 896 to 1,014 s each on 32 vCPUs (AMD EPYC, Intel Xeon).", "r²SCAN single points of the guest's gas or crystal, in VASP (2 atoms): 526 s on 16 vCPUs (AMD EPYC).", "PBEsol single points of the guest's gas or crystal, in VASP (2 atoms): 488 s on 16 vCPUs (AMD EPYC).", "RPBE single points of the guest's gas or crystal, in VASP (2 atoms): 416 s on 16 vCPUs (AMD EPYC)."]}